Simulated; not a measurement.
{"formula": "Mg3VAu12", "space_group": "P4/mmm", "property": "orbital make-up of the electronic states", "method": {"name": "r²SCAN, with Löwdin's projections of the states", "program": "our DFT code", "known_error": "In our tests on 61 crystals, our DFT code and VASP agreed within 0.05 eV on a centre and 1 point on a share nine times in ten, but another choice of orbitals often changes a share by 10 to 60% of itself, and typically moves a centre by 0.1 eV, or by 0.3 for an early metal's d and 0.7 for a metal's p."}, "notes": ["Our DFT code projects the states on free atoms' orbitals, made orthogonal by Löwdin's method, and our own script averages over energy, so counts and shares are approximate.", "A shell's centre is the mean energy of the middle 80% of its filled states, over all its element's atoms, and its marks are the means around their 10% and 90% points. Its count includes its share of the bonds, so a formally empty shell has one too.", "Energies are from the Fermi level, and states are counted down to −12 eV, or −17 for V 3d. A shell may have gaps between its marks, so its centre is a mean and needn't be a level. Weight in a distant band can pull a mark far out, and the centre too.", "Densities of states are of both spins, and are converged to about 5%, except beside narrow peaks and in dips. Those at the Fermi level are averaged over about 0.1 eV, so beside a steep edge they take in its tail.", "These states are calculated without spin–orbit coupling, which would split Au 5d.", "The remaining notes are on the crystal's structure and ground state.", "r²SCAN can give a metal moments that are too large, or that the real one lacks, and can choose the wrong order."], "caution": "Some of these results are doubtful; see the notes after them.", "structure": {"cell": {"a": 4.111, "c": 16.355}, "sites": [["Mg", "1a", 0, 0, 0], ["Mg", "2g", 0, 0, 0.2509], ["V", "1b", 0, 0, 0.5], ["Au", "1c", 0.5, 0.5, 0], ["Au", "1d", 0.5, 0.5, 0.5], ["Au", "2h", 0.5, 0.5, 0.2513], ["Au", "4i", 0, 0.5, 0.1253], ["Au", "4i", 0, 0.5, 0.3765]], "relaxed_in": "r²SCAN", "starting_structure": "a calculated one from the Alexandria database"}, "values": {"filled_shells": {"V 3d": {"electrons_per_atom": 3.8, "centre_eV": -1.2, "lower_mark_eV": -5.1, "upper_mark_eV": -0.1}, "Au 5d": {"electrons_per_atom": 9.8, "centre_eV": -4.79, "lower_mark_eV": -6.5, "upper_mark_eV": -2.9}}, "states_at_the_fermi_level_per_eV_per_atom": 0.42, "mean_states_per_eV_per_atom_in_ranges_from_the_fermi_level": {"−1.5 to 0 eV": 0.37, "−0.3 to 0 eV": 0.5, "0 to 0.3 eV": 0.4, "0 to 1.5 eV": 0.34}, "shares_at_the_fermi_level_percent": {"V 3d": 31, "Au 5d": 18, "the rest": 50}, "states_at_the_fermi_level_per_eV_per_atom_of_its_element": {"V 3d": 2.13, "Au 5d": 0.1}}, "ground_state": {"method": "r²SCAN", "program": "our DFT code", "energy_above_hull_meV_per_atom": 53, "magnetic_order": "antiferromagnetic"}, "notes_on_the_results": {"notes": ["Within 1.5 eV of the Fermi level the density of states, per eV and atom and averaged over about 0.1 eV, is highest (0.65) at −0.60 eV. It stays above half of that from −0.83 to +0.33 eV. Within 1.5 eV of the Fermi level it is lowest (0.13) at −1.05 eV.", "The rest of the states lies in shells that aren't named, such as most elements' outer s, or in no orbital, as between the atoms. At the Fermi level it is so large that the named shells are a poor description. Most metals' empty p shells aren't projected on, so their neighbours' counts and shares take in part of that weight."]}, "run_times": {"this_property": ["Our DFT code, r²SCAN single point with density of states (32 atoms, 108 k-points, 576-point k-mesh for the density of states, spin-polarised): 8.1 min on 16 vCPUs (Intel Xeon)."]}}